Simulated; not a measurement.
{"formula": "Rb3U2NpSe6", "space_group": "C2/m", "property": "electric field gradients and quadrupole couplings", "method": {"name": "r²SCAN+rVV10", "program": "dft", "known_error": "In our tests on 74 crystals, none a known magnet or with a U, 83 quadrupole couplings lay typically 10% from the measured ones, but small ones can be far off, and in four salts with nearly degenerate d orbitals Fe's Mössbauer splittings were mostly 1.6 to 3 times too large."}, "notes": ["The gradients are for atoms at rest. Vzz is the tensor's principal value of largest size. A coupling is the size of eQVzz/h, for the isotope's tabulated quadrupole moment Q (Stone, IAEA, INDC(NDS)-0833, 2021). A site's number counts its element's sites in the structure's order.", "Spin–orbit coupling is left out, which can move the gradients at and beside U and Np. In our tests it moved some heavy elements' by next to nothing, and Bi's in Bi₂Se₃ by over half.", "The remaining notes are on the crystal's structure and ground state.", "A partly filled 5f shell has several states in r²SCAN, and a calculation can end in one that is up to 0.1 eV per atom above the lowest, with another gap and another ranking of the magnetic orders.", "The ground state's moments on uranium and neptunium are the spins alone, without the orbital moments that spin–orbit coupling brings. The real moments on uranium and neptunium, and their order, may be quite different, or they may vanish.", "r²SCAN puts the filled 5f levels of uranium and neptunium too high and the empty ones too low, so the real gap may be much wider than r²SCAN's.", "The ground state's band edges weren't searched for again with spin–orbit coupling, so its gap with that may be too wide. The ground state's two gaps alone don't show whether spin–orbit coupling has inverted the bands.", "With spin–orbit coupling a gap in r²SCAN+rVV10 is usually too narrow, unless the bands are inverted, so it needn't be nearer the real one than the gap without.", "r²SCAN+rVV10 can choose the wrong magnetic order, or give one to a crystal that really has none."], "structure": {"cell": {"a": 7.5, "b": 12.975, "c": 8.297, "beta": 107.48}, "sites": [["Rb", "2a", 0, 0, 0], ["Rb", "4g", 0, 0.3335, 0], ["U", "4h", 0, 0.1668, 0.5], ["Np", "2d", 0, 0.5, 0.5], ["Se", "4i", 0.2338, 0, 0.7023], ["Se", "8j", 0.2344, 0.3336, 0.7026]], "relaxed_in": "r²SCAN+rVV10", "starting_structure": "a calculated one from the Alexandria database"}, "values": {"sites": {"Rb1": {"Vzz_1e21_V_per_m2": -4.48, "asymmetry": 0.02, "Vzz_axis": "at 46° to its shortest bond (to Se)", "isotope": "87Rb", "quadrupole_coupling_size_MHz": 14.5, "highest_NQR_line_MHz": 7.23}, "Rb2": {"Vzz_1e21_V_per_m2": -4.48, "asymmetry": 0.02, "Vzz_axis": "at 46° to its shortest bond (to Se)", "isotope": "87Rb", "quadrupole_coupling_size_MHz": 14.5, "highest_NQR_line_MHz": 7.24}, "U": {"Vzz_1e21_V_per_m2": null}, "Np": {"Vzz_1e21_V_per_m2": null}, "Se1": {"Vzz_1e21_V_per_m2": -0.43, "asymmetry": 0.59}, "Se2": {"Vzz_1e21_V_per_m2": 0.66, "asymmetry": 0.37}}}, "ground_state": {"method": "r²SCAN+rVV10", "program": "dft", "energy_above_hull_meV_per_atom": 0, "magnetic_order": "antiferromagnetic"}, "notes_on_the_results": {"notes": ["In 10²¹ V/m², Vzz comes out as +8.26 (asymmetry 0.12) at U and +9.9 (asymmetry 0.31) at Np. That isn't given as a value, since the f shell may be partly filled, and this calculation can't be relied on for which of its orbitals are filled.", "The gradients are those of the magnetic state, whose order, uneven filling of the orbitals or slight distortion can give a site a gradient or an asymmetry that the structure's symmetry forbids. Where it makes a site's atoms differ, the largest is given. Vzz runs from +0.29 to +0.66 at Se2. An NQR line leaves out the hyperfine field of that order, which would split it."]}, "run_times": {"this_property": ["r²SCAN+rVV10 single point with electric field gradients (24 atoms, 60 k-points, spin-polarised): 67 min on 16 vCPUs (AMD EPYC)."]}}